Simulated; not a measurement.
{"formula": "Ti6ZnIn", "space_group": "Pm-3", "property": "altermagnetism and spin splitting", "method": {"name": "r²SCAN", "program": "dft", "known_error": "Its classing of a given order agreed with a second analysis for all 137 antiferromagnets in our tests, so it is as sure as the calculated order and structure."}, "notes": ["In the calculated order, spins are opposed in half of the Ti–Ti pairs at 2.52 Å and in half at 2.63 Å. The real crystal's pattern can be another."], "caution": "The crystal's structure or ground state is in some doubt; see the notes after the results.", "structure": {"cell": {"a": 5.148}, "sites": [["Ti", "6f", 0.2447, 0, 0.5], ["Zn", "1a", 0, 0, 0], ["In", "1b", 0.5, 0.5, 0.5]], "relaxed_in": "r²SCAN", "starting_structure": "a calculated one from the Open Quantum Materials Database"}, "values": {"is_altermagnet": false, "largest_spin_moment_within_a_sphere_μB": 0.5}, "ground_state": {"method": "r²SCAN", "program": "dft", "energy_above_hull_meV_per_atom": 28, "magnetic_order": "antiferromagnetic"}, "notes_on_the_results": {"notes": ["It isn't an altermagnet, since a translation takes one spin's atoms to the other's, which makes the two spins' bands the same at every k-point. None of the orders that were searched is one.", "The remaining notes are on the crystal's structure and ground state.", "Only some starts reach its moments, and DFT often gives such a metal moments that the real one lacks, so this one's may not be real.", "In its magnetic order, a distortion strains the crystal by up to 0.2%, which is averaged out in the structure that is given."]}}